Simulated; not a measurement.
{"material": "amorphous Hf₅₄Y₃₈Al₈ oxynitride with 19% N", "nominal_atomic_percent": {"Al": 3.06, "Hf": 20.64, "N": 11.74, "O": 50.04, "Y": 14.52}, "how_its_cells_were_made": "The learned potential PET-MAD-S 1.6 cooled 6 melts of about 102 atoms (starting temperature 4200 to 4500 K) at 93 to 300 K/ps, with its pressure corrected to DFT's, to 45% of their starting temperature, and then to 300 K in a few ps. VASP, in r²SCAN+rVV10 without spin, then relaxed each glass's atoms and volume at 0 K. Springs kept the hot anions from pairing. So fast a quench leaves more disorder than a real glass has, and the composition may really crystallise or unmix.", "cell": "Number 4 of 6. One cell's values scatter about the glass's.", "atoms_in_the_cell": {"Al": 3, "Hf": 21, "N": 12, "O": 51, "Y": 15}, "structure": {"method": "A learned potential's quench, last relaxed in r²SCAN+rVV10 by our DFT code.", "cubic_cell_side_angstrom": 11.056, "positions_angstrom": {"Al": [[9.0, 6.13, 10.57], [1.27, 2.13, 2.68], [1.79, 5.0, 3.16]], "Hf": [[2.66, 7.82, 4.7], [5.4, 3.78, 8.16], [2.13, 1.0, 0.02], [5.68, 10.08, 0.68], [0.53, 9.05, 10.24], [7.69, 0.89, 2.88], [8.14, 2.39, 8.51], [5.33, 9.4, 4.09], [8.21, 8.48, 2.26], [8.48, 7.69, 6.03], [3.36, 7.77, 0.92], [5.35, 6.57, 6.25], [0.59, 8.9, 6.84], [10.52, 0.43, 8.29], [10.61, 3.78, 10.86], [0.79, 6.2, 9.19], [0.17, 6.82, 1.74], [4.82, 0.99, 9.37], [7.14, 3.02, 0.36], [7.99, 9.42, 9.45], [3.08, 3.77, 5.24]], "N": [[4.65, 6.3, 1.01], [4.79, 4.61, 6.25], [2.09, 7.62, 10.28], [10.45, 10.57, 6.45], [7.23, 6.2, 5.72], [1.05, 10.42, 0.66], [8.53, 2.45, 1.91], [1.13, 3.45, 3.85], [10.01, 5.24, 1.01], [6.32, 2.39, 9.55], [4.71, 7.43, 4.42], [9.16, 2.4, 10.28]], "O": [[7.5, 9.02, 0.41], [1.51, 3.03, 6.35], [5.37, 3.6, 1.16], [2.07, 7.99, 2.62], [1.07, 9.14, 4.74], [3.53, 10.04, 4.56], [9.02, 10.6, 2.18], [10.07, 5.21, 9.41], [5.19, 7.35, 8.08], [3.69, 2.03, 4.71], [10.37, 7.52, 11.0], [1.42, 4.42, 10.19], [10.97, 7.86, 8.46], [7.37, 4.17, 7.84], [6.22, 0.99, 1.25], [6.63, 9.74, 2.59], [9.99, 2.19, 7.39], [8.87, 0.9, 4.56], [4.08, 2.29, 7.74], [3.61, 4.33, 3.22], [4.77, 8.51, 10.61], [8.01, 8.92, 7.47], [7.66, 6.6, 2.53], [2.79, 1.41, 2.01], [8.43, 0.31, 8.34], [4.17, 9.46, 1.98], [6.32, 10.55, 9.78], [5.97, 9.89, 5.86], [10.42, 7.3, 5.99], [0.53, 0.71, 3.45], [3.87, 11.0, 10.82], [1.9, 5.66, 1.53], [1.2, 10.04, 8.53], [3.38, 2.41, 10.22], [9.82, 10.23, 9.99], [9.46, 3.94, 5.04], [2.53, 8.11, 6.72], [6.74, 1.8, 6.69], [11.01, 5.81, 3.45], [6.67, 3.87, 3.57], [4.2, 10.76, 7.96], [1.37, 5.32, 7.58], [0.59, 2.31, 1.01], [2.18, 5.84, 4.79], [8.3, 8.96, 4.49], [10.18, 8.34, 2.6], [5.97, 0.8, 4.03], [7.52, 4.99, 10.95], [7.99, 7.33, 9.67], [4.53, 4.93, 9.46], [0.88, 1.53, 9.46]], "Y": [[5.94, 6.58, 10.16], [7.88, 10.93, 6.25], [3.5, 4.46, 0.34], [2.04, 3.16, 8.45], [2.17, 10.27, 2.8], [8.93, 4.59, 2.87], [0.13, 5.25, 5.65], [5.58, 5.67, 2.91], [10.25, 10.07, 4.09], [7.29, 3.84, 5.63], [10.76, 2.08, 5.26], [3.64, 8.79, 8.65], [4.71, 0.72, 6.06], [10.0, 0.74, 0.67], [4.81, 2.27, 2.81]]}}, "density": {"method": "The volume that VASP's r²SCAN+rVV10 gave after the learned potential's quench.", "known_error": "It was 4% from the measured density (root mean square) in 45 oxide glasses and dense films.", "g_per_cm3": 7.55}, "thermal_conductivity": {"method": "Calculated by the harmonic theory of Allen and Feldman, in r²SCAN+rVV10 without spin, by our plane-wave PAW DFT code. That relaxed the cell's atoms again at its volume, to 0.003 eV/Å, and found its force constants by perturbation theory, at 500 eV and Γ. They were interpolated to 4×4×4 wavevectors, with the long-ranged forces of the Born charges. A mode's diffusivity sums its couplings to the others by the heat flux, and we gave that sum's delta function a Gaussian's standard deviation of 1.1 meV, which is four spacings of the lower half of the modes. The modes have Bose–Einstein statistics, and the structure is frozen at every temperature. Anharmonicity, the long free paths of sound waves, any electrons' heat and a film's interfaces are left out.", "known_error": "It usually reads low, and it failed its check on films. For about 55 bulk oxide glasses at room temperature, it gave a median 0.8 of the measured value, and 0.65 to 1.1 for eight in ten. About a quarter of those were measured as diffusivities, which we multiplied by our own heat capacities. For 19 oxide and nitride films the median was 0.8 too, but that range was 0.5 to 1.6, and it predicted the changes between one laboratory's films no better than assuming none. In–Zn and In–Ga–Zn oxides read 0.45 to 0.75, and no oxide of Hf or Zr could be checked. Other temperatures are nearly unchecked, and the cold values can be much lower still, as Si₃N₄'s was at 100 K.", "at_300_k_w_per_m_k": 0.824, "along_x_y_and_z_at_300_k_w_per_m_k": [0.796, 0.83, 0.846], "by_temperature_w_per_m_k": {"100 K": 0.425, "150 K": 0.578, "200 K": 0.689, "250 K": 0.768, "300 K": 0.824, "400 K": 0.893, "500 K": 0.931, "600 K": 0.954}}, "dielectric_response": {"method": "Perturbation theory in r²SCAN+rVV10 by our DFT code, on a shifted 2×2×2 mesh, with the ions' part from the harmonic modes at Γ. One soft mode can dominate that part in a cell.", "known_error": "These weren't themselves checked against measurements. In 356 oxide cells both constants were a median 2% above those of a method in VASP, whose static constant erred by about 25% against measured oxides. That one was 1.6 to 1.8 times too high for five of nine films with much La or Zr, and only 0.4 to 0.6 of the four highest measured constants, those of Nb₂O₅, SrTa₂O₆, LaLuO₃ and a bismuth borate.", "electronic_dielectric_constant": 4.58, "static_dielectric_constant": 18.6, "mean_born_charges_e": {"Al": 2.75, "Hf": 4.61, "N": -3.05, "O": -2.48, "Y": 3.87}}, "notes_on_the_results": {"remarks": ["1 of the 6 melts showed Bragg peaks at first, and ended amorphous only when cooled again, faster."]}, "run_times": ["r²SCAN+rVV10 relaxation, perturbation theory with a field and Allen–Feldman sums in our DFT code (102 atoms): 738 s on 16 vCPUs (AMD EPYC)."]}